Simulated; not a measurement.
{"film": "amorphous In–Ga oxide (In:Ga = 2:1)", "defect": "an oxygen vacancy", "method": "Plane-wave PAW DFT in VASP 6.6.1, with the potentials In_d, Ga_d_GW, Zn, O and H, at 450 eV, in a periodic amorphous cell of about 72 metal atoms, made self-consistent at the one k-point (¼, ¼, ¼). Each run begins with a rough one in PBEsol, which in a charged cell gives a BRMIX warning, as it starts from neutral atoms. Every run is a single point at a structure that r²SCAN relaxed in our DFT code, in a cell that a learned potential had quenched. A defect's structure is a minimum from a search about one site. It needn't be the lowest there, nor its charge the stable one. The cell has one defect for about 100 O, and a uniform background cancels any charge. Its O are matched to the perfect film's by the least movement, which also names any vacant site, and a distance from the defect is from the nearest of that site and its H. r²SCAN and LAK are meta-GGAs, and HSE06 is a screened hybrid. A quadrupole coupling, as NMR sees it, is C_Q = eQV_zz/h, where V_zz is the largest principal value in size of the electric field gradient at the nucleus, with the atoms at rest and no spin. η is that tensor's asymmetry, from 0 to 1, and near 1 the sign of C_Q means little. Q is 2.85783 for ²H, −25.58 for ¹⁷O, 772 for ¹¹⁵In, 107 for ⁷¹Ga and 122 for ⁶⁷Zn, in mb (Pyykkö, Mol. Phys. 116, 1328, 2018), the last good to 8%. The cores are frozen, so their polarisation is left out. The atoms described are any H, any hydroxyl's O, the nearest metal to any H on metal and, where electrons are trapped, the nearby metal or pair of metals whose spheres gain most s electrons in r²SCAN. Beside an H, those must also match the metals that hold the electrons in our DFT code. If that leaves no O or no metal, the most changed one is added, which is that within 4 Å whose 1s level the defect moves most, up or down. In, Ga and Zn count as bonded to O within 2.65, 2.35 and 2.5 Å, and to H within 2.45, 2.2 and 2.25, and H to O within 1.3.", "film's_making": "The film is modelled by 8 cubic, periodic and stoichiometric cells of 180 atoms, with no surface and no hydrogen of their own. A learned potential cooled each from a melt, at 10 K/ps from 1,900 to 700 K, at no pressure. r²SCAN relaxed the cells to zero pressure, though a cube keeps a shear stress of about 1 GPa, and aged them: it put a vacancy (neutral, and +2) or a proton at each O, or a hydride beside each metal atom, relaxed, undid that and relaxed again, and kept any form that was over 0.04 eV lower with no O–O or metal–metal bond. A wider search can still find lower ones. A sputtered or ALD film isn't made so, and its structure may differ.", "known_errors": "Against PySCF's r²SCAN with all electrons in 11 small molecules, the gradients at In, Ga and Zn were on average 10 to 12% too small with the usual potentials, and 2 to 4% with semicore ones, which free the next s and p shells. With either they were about 4% too small at O, and 3% too large at H. In four cells of amorphous InGaZnO₄, semicore potentials raised In's by 10%, Ga's by 9% and Zn's by 4%. No value here is corrected for that. In five defects' cells with the usual potentials, a cutoff of 600 eV or four k-points moved an element's in r²SCAN by under 1% on average. No larger cell was tried, and no second code has repeated a film.", "lab_check": "Against seven measured couplings of Zn, Ga and O in crystalline oxides and hydroxides, r²SCAN's median miss was 20%, which misses our bar of 15%, LAK's 20% and HSE06's 18%. r²SCAN's were 20 to 26% too small at three Ga, 43% at the one Zn, and up to 17% too large at three O. With semicore potentials, which we tried afterwards, its median miss was 18%. We found none at In or H, or in a film.", "series": "Quadrupole couplings: oxygen vacancies in amorphous In–Ga oxide (In:Ga = 2:1)", "cell": {"name": "cell 8, site 99", "atoms_with_no_defect": "In48 Ga24 O108", "side_Å": 13.11, "film's_density_g/cm³": 6.44}, "charge": "0", "metals_about_the_vacant_site_in_the_perfect_film": "In2Ga2", "atoms_within_4_Å_of_the_defect_or_described_below,_by_their_numbers_in_this_cell,_xyz_in_Å": "the vacant site: 0.00 0.00 0.00; In 27: -0.85 -1.13 -0.93; Ga 62: 1.00 -0.96 1.00; In 16: -0.67 1.81 0.87; O 120: 0.43 -0.15 -2.51; O 127: 0.20 2.37 -0.92; Ga 60: 1.48 1.36 -2.03; O 94: 2.61 1.06 -0.60; O 173: 0.07 -2.44 1.65; O 140: 2.61 -1.50 0.27; O 78: 1.26 -0.43 2.83; O 176: 1.22 2.27 1.80; O 111: 0.35 -2.93 -1.25; O 86: -2.73 1.68 0.42; O 174: -1.12 1.32 2.97; O 122: -2.57 -0.98 -2.07; O 119: -2.27 -2.68 -0.03; Ga 48: 2.64 2.41 0.63; In 2: -3.49 0.78 -1.44; Ga 51: 0.84 1.53 3.53", "about_this_form": ["The film doesn't go back once this defect is undone, so its changes include a lasting rearrangement."], "nuclei": [{"nucleus": "¹⁷O of atom 119", "is": "the most changed O within 4 Å", "neighbours_(and_how_many_O_each_metal_has)": "Ga at 1.89 Å (6 O), In at 2.23 Å (6 O), In at 2.26 Å (6 O), In at 2.28 Å (4 O)", "from_the_defect_Å": 3.51, "in_the_perfect_film": "Ga at 1.87 Å (5 O), In at 2.17 Å (6 O), In at 2.28 Å (6 O), In at 2.41 Å (6 O)", "moved_from_there_Å": 0.25, "in_the_perfect_film_in_r²SCAN": {"C_Q_MHz": 1.86, "η": 0.8}, "C_Q_MHz": {"r²SCAN": -1.84, "LAK": -1.8, "HSE06": 1.93}, "η": {"r²SCAN": 0.95, "LAK": 0.92, "HSE06": 0.99}}, {"nucleus": "¹¹⁵In of atom 27", "is": "a metal with a share of the trapped electrons", "neighbours": "O at 2.07, 2.19, 2.25 and 2.28 Å; nearest metal Ga at 2.68 Å", "from_the_defect_Å": 1.69, "in_the_perfect_film": "O at 2.04, 2.13, 2.17, 2.18, 2.20 and 2.38 Å; nearest metal Ga at 3.04 Å", "moved_from_there_Å": 0.54, "s_electrons_gained_in_r²SCAN": 0.11, "in_the_perfect_film_in_r²SCAN": {"C_Q_MHz": -225, "η": 0.97}, "C_Q_MHz": {"r²SCAN": -284, "LAK": -288, "HSE06": -305}, "η": {"r²SCAN": 0.2, "LAK": 0.18, "HSE06": 0.2}}, {"nucleus": "⁷¹Ga of atom 62", "is": "a metal with a share of the trapped electrons", "neighbours": "O at 1.85, 1.87 and 1.92 Å; nearest metal In at 2.68 Å", "from_the_defect_Å": 1.71, "in_the_perfect_film": "O at 1.82, 1.85, 1.85 and 1.91 Å; nearest metal In at 3.08 Å", "moved_from_there_Å": 0.17, "s_electrons_gained_in_r²SCAN": 0.06, "in_the_perfect_film_in_r²SCAN": {"C_Q_MHz": 17.3, "η": 0.82}, "C_Q_MHz": {"r²SCAN": 13.5, "LAK": 14.3, "HSE06": 14.0}, "η": {"r²SCAN": 0.87, "LAK": 0.7, "HSE06": 0.9}}], "other_atoms_within_4_Å": {"columns": "the atom (and its neighbours), its distance from the defect in Å, C_Q in MHz in the perfect film in r²SCAN, the same here in r²SCAN, LAK and HSE06, and η here in r²SCAN", "rows": ["In 16 (5 O, was 6 O) 2.11 170 251 244 264 0.40", "O 120 (In2Ga2) 2.55 -2.42 0.73 0.80 0.72 0.48", "O 127 (In2Ga) 2.55 3.96 5.41 5.03 5.62 0.33", "Ga 60 (5 O) 2.86 21.4 -20.5 -20.7 -21.4 0.50", "O 94 (InGa2) 2.88 6.26 4.97 4.70 5.16 0.36", "O 173 (In2Ga) 2.95 5.34 5.11 4.76 5.39 0.07", "O 140 (In2Ga) 3.02 -3.72 -3.84 -3.65 -4.00 0.60", "O 78 (In2Ga2) 3.12 1.57 1.81 1.75 1.78 0.51", "O 176 (InGa2) 3.14 -4.89 4.63 4.33 4.80 0.93", "O 111 (In3Ga) 3.21 2.81 2.95 2.87 3.01 0.55", "O 86 (In3Ga) 3.24 -2.64 -2.59 -2.45 -2.69 0.46", "O 174 (In2Ga2) 3.44 -3.61 -3.44 -3.28 -3.56 0.37", "O 122 (In3Ga, was In3) 3.44 4.64 3.76 3.51 3.98 0.52", "Ga 48 (4 O) 3.63 -13.9 15.8 15.9 16.4 0.86", "In 2 (6 O, was 5 O) 3.85 146 107 105 115 0.44", "Ga 51 (6 O) 3.94 -26.3 21.4 21.7 22.0 0.38"]}, "run_times": ["r²SCAN ground state, with core levels and field gradients, in VASP, 2 runs (179 to 180 atoms): 568 to 670 s each on 16 vCPUs (Intel Xeon).", "LAK ground state, with core levels and field gradients, in VASP (179 atoms): 707 s on 16 vCPUs (Intel Xeon).", "HSE06 ground state, with core levels and field gradients, in VASP (179 atoms): 4,054 s on 16 vCPUs (AMD EPYC)."]}